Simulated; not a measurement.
{"formula": "VWP4", "space_group": "Cm", "property": "surface energy and work function", "of": {"face": "(0 0 1)", "terminations": ["P, with V at 0.64 Å beneath it as cut", "P, with W at 0.70 Å beneath it as cut"]}, "method": {"name": "r²SCAN on a slab", "program": "dft", "known_error": "In our r²SCAN tests on four faces of Fe and Ni, work functions were 0.25 to 1.0 eV too low, and Fe's mean surface energy matched measurement; other magnets' are untested."}, "notes": ["The slab was started in the crystal's magnetic order, and no other was tried at the face.", "The surface stress is rough: in our test on one face of a metal, it went from 0.8 to 1.9 N/m with the mesh and the thickness.", "The moments are sizes, for each element's outermost atoms, however deep those lie. Each is within a sphere whose radius is about 0.4 of its atom's shortest bond, so a change in that bond at the face changes the value by that alone.", "The cut breaks 14.9 V–P (2.52 Å), 14.9 W–P (2.56 Å) and 7.4 V–W (2.86 Å) bonds per nm², besides 22.3 P–P (2.69 to 2.74 Å) contacts, for the two new faces together.", "The slab's two sides differ, so its energy and stress are their means, and any pair of numbers is in the order of the terminations.", "The slab is bare and stoichiometric. A learned potential (PET-OMat) chose its cut and starting positions, from which r²SCAN relaxed it, with its middle held. A reconstruction may have been missed, and no other thickness was tried.", "The values leave out spin–orbit coupling."], "caution": "Some of these results are doubtful; see the notes after them.", "values": {"mean_surface_energy_J_per_m2": 1.71, "work_function_eV": [5.26, 5.19], "mean_tensile_surface_stress_averaged_over_directions_N_per_m": 3.3, "outer_atoms_move_out_from_slab_middle_A": [{"P": -0.08}, {"P": -0.12}], "moment_within_spheres_of_topmost_atoms_μB": [{"V": 0.98}, {"V": 0.25}], "their_moment_within_spheres_in_the_crystal_μB": [{"V": 0.44}, {"V": 0.44}]}, "structure": {"cell": {"a": 8.482, "b": 3.166, "c": 7.292, "beta": 119.2}, "sites": [["V", "2a", 0, 0, 0], ["W", "2a", 0.3172, 0, 0.4045], ["P", "2a", 0.0211, 0, 0.6812], ["P", "2a", 0.302, 0, 0.7369], ["P", "2a", 0.5572, 0, 0.2954], ["P", "2a", 0.7567, 0, 0.101]], "relaxed_in": "r²SCAN", "starting_structure": "a guess, made by putting other elements into another crystal's structure, and relaxing or resizing it with learned potentials", "slab": {"atoms": 12, "thickness_A": 12.7, "surface_cell": {"a": 3.17, "b": 4.53, "gamma": 110.5}}}, "ground_state": {"method": "r²SCAN", "program": "dft", "energy_above_hull_meV_per_atom": 10, "magnetic_order": "ferromagnetic"}, "notes_on_the_results": {"notes": ["Another cut of this face gives 1.69 J/m², as the mean of its two sides.", "Another cut of this face, which the learned potential puts about as low or lower, wasn't calculated to the end or failed a check.", "The remaining notes are on the crystal's structure and ground state.", "DFT often gives a metal weak moments that the real one lacks, so this one's may not be real."]}, "run_times": {"this_property": ["The learned potential PET-OMat, first guess at the structure, which DFT may not use (6 atoms): 13 s on 4 vCPUs (Intel Xeon).", "The learned potential PET-OMat, screening and relaxations of candidate slabs, 3 runs (at most 96 atoms): from 34 s (1 face) to 2.0 min (13 faces) on 16 vCPUs, summing to 3.2 min.", "r²SCAN relaxation in a fixed cell, 6 runs (spin-polarised, cell with vacuum): from 51 s (18 atoms, 72 k-points, 7 steps) to 98 s (24 atoms, 60 k-points, 6 steps) on 16 vCPUs, summing to 7.2 min.", "r²SCAN single point, 9 runs (spin-polarised): from 23 s (12 atoms, 324 k-points, cell with vacuum) to 2.1 min (6 atoms, 3,564 k-points) on 16 vCPUs, summing to 9.6 min.", "Together these used 5.4 vCPU-hours.", "These runs were for 5 cuts of its faces together."]}}